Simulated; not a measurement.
{"formula": "Zn2PN3", "space_group": "Cmc2_1", "property": "the band gap in LAK, TASK, mTASK or HLE17, semilocal stand-ins for a hybrid", "method": {"name": "a meta-GGA made for gaps, starting from the crystal as relaxed in r²SCAN", "program": "VASP 6.6.1", "settings": {"functional": "LAK"}, "run_in": "LAK", "in_general": "Each meta-GGA is self-consistent on the ground state's structure and magnetic order, without spin–orbit coupling. Against measured gaps, our mean signed errors for s–p semiconductors and for insulators over 4.5 eV were: TASK +0.1 and −0.5 eV, mTASK +0.4 and +0.5, LAK −0.2 and −2.4, HLE17 −0.3 and −1.7, and r²SCAN −0.6 and −2.5. All were low for oxides with empty d shells, and TASK averaged −0.7 in oxides and fluorides. VASP gives the levels, and our own scripts find the band edges. Any check in GPAW calls Libxc through a wrapper of our own for LAK and HLE17, and makes some of its PAW files afresh."}, "values": {"band_gap_in_LAK_in_eV": 3.47, "excess_of_the_least_direct_gap_over_the_band_gap_in_LAK_in_eV": 0.73}, "structure": {"cell": {"a": 9.329, "b": 5.448, "c": 4.931}, "sites": [["Zn", "8b", 0.165, 0.1593, 0], ["P", "4a", 0, 0.3401, 0.4871], ["N", "4a", 0, 0.3811, 0.8335], ["N", "8b", 0.1445, 0.1958, 0.4043]], "relaxed_in": "r²SCAN", "starting_structure": "a calculated one from the Materials Project"}, "notes_on_the_results": {"notes": ["Band gap in LAK, by VASP, on the structure that r²SCAN gave: 3.47 eV, indirect, from a point near k = (0, 0.67, 0) to Γ. The least direct gap is 4.20 eV, at Γ. Here k is in the reciprocal axes of the conventional cell.", "Band gap in r²SCAN itself, by our DFT code in the ground state: 3.12 eV, indirect, from a point near k = (1, 0.32, 0) to Γ."]}, "run_times": {"this_calculation": ["VASP, LAK ground state and band-edge search (12 atoms, 72 k-points): 2.1 min on 16 vCPUs (Intel Xeon)."]}}